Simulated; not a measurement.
{"molecule": "MoCl2", "what": "How molybdenum dichloride ionises, takes up an electron and breaks into ions, in the gas", "formula": "Cl2Mo", "about": "Each species is calculated as one molecule in vacuum, in its lowest form found. Molecules are chosen to fill series, and some have never been made.", "series": ["The ions of MCl2, in the gas", "The ions of MoClX, in the gas", "The ions of MoX2, in the gas", "The ions of MoOₙCl2, in the gas", "The ions of Mo(NtBu)ₙCl2, in the gas", "The ions of MoCpₙCl2, in the gas", "The ions of MoCp₂₋ₙClₙ, in the gas", "The ions of MoHₙCl2, in the gas", "The ions of MoH₂₋ₙClₙ, in the gas", "The ions of MoMe₂₋ₙClₙ, in the gas", "The ions of MoFₙCl2, in the gas", "The ions of MoF₂₋ₙClₙ, in the gas", "The ions of MoClₙ, in the gas", "The ions of MoCl2Brₙ, in the gas", "The ions of MoCl₂₋ₙBrₙ, in the gas", "The ions of MoCl₂₋ₙIₙ, in the gas", "The ions of MoCl₂₋ₙ(NH2)ₙ, in the gas", "The ions of MoCl₂₋ₙ(NMe2)ₙ, in the gas", "The ions of MoCl₂₋ₙ(OH)ₙ, in the gas", "The ions of MoCl₂₋ₙ(OMe)ₙ, in the gas", "The ions of MoCl2(CO)ₙ, in the gas", "The ions of MoCl2(PMe3)ₙ, in the gas", "The ions of MoCl2(NCMe)ₙ, in the gas", "Ions by the loss of Cl from MCl2, in the gas", "Ions by the loss of Cl from MoClX, in the gas", "Ions by the loss of X from MoClX, in the gas", "Ions by the loss of X from MoX2, in the gas", "Ions by the loss of Cl from MoOₙCl2, in the gas", "Ions by the loss of Cl from Mo(NtBu)ₙCl2, in the gas", "Ions by the loss of Cl from MoCpₙCl2, in the gas", "Ions by the loss of Cl from MoHₙCl2, in the gas", "Ions by the loss of Cl from MoFₙCl2, in the gas", "Ions by the loss of Cl from MoClₙ, in the gas", "Ions by the loss of Cl from MoCl2Brₙ, in the gas", "Ions by the loss of Cl from MoCl2(CO)ₙ, in the gas", "Ions by the loss of Cl from MoCl2(PMe3)ₙ, in the gas", "Ions by the loss of Cl from MoCl2(NCMe)ₙ, in the gas"], "method": {"program": "PySCF 2.15.1, with density fitting. Our own code converges most of its orbitals, by direct minimisation, moves the atoms, and does some of its sums in a faster order.", "structures": "Relaxed in ωB97X-D3(BJ) and def2-TZVP (def2-SVP on C and H past 12 atoms), with core potentials beyond Kr, and with diffuse s and p functions for an anion. Differences of its forces gave the harmonic vibrations. Hirshfeld's charges and spins rest on spherical, spin-restricted Hartree–Fock atoms in their ground configurations, with fractional fillings.", "search": "A neutral's shapes, conformers and spins were searched with the learned potential OrbMol-v2, and then with DFT. Each ion was relaxed in its likely spins, first in def2-SVP, from the neutral's structure, from forms that the potential proposed and, with up to 8 atoms, from stretched and bent ones. It's the lowest form that any start reached, even if its bonds changed. Other isomers weren't searched for, and may lie lower.", "energies": "Differences of single points on those structures, with all electrons and scalar relativity (X2C), in x2c-TZVPPall with diffuse s, p and d functions (on H, x2c-TZVPall with a diffuse s). Each electronic state is the lowest found in ωB97X-D3(BJ), and the other methods start from it. Open shells are unrestricted, and so is a singlet where that was found to lower it. The main method is ωB97M-V, whose VV10 term is added after convergence, and B2GP-PLYP is a double hybrid. Each species has the spin that is lowest in ωB97M-V, unless all three other functionals put another lower. PBE0, and r²SCAN more so, tend to spread a hole or an extra electron too widely, which makes such ions too stable. An anion counts only if it holds its electron, in ωB97M-V and at its own structure, since the energy of one that doesn't depends on the basis.", "CCSD(T)": "On BHandHLYP's determinant of the same state, in x2c-QZVPPall with diffuse s to f functions (on H, x2c-TZVPPall with diffuse s and p). The empty orbitals are cut to the natural ones with fillings over about 10⁻⁴, and MP2 adds the rest. The valence is correlated, with the outer core of groups 1 to 12 and the filled d shell of groups 13 and 14. It isn't extrapolated to a complete basis.", "shared_terms": "Every method's value includes the same spin–orbit shift, from two-component X2C with Boettger's screening, in a split-valence basis, with 30% exact and 70% non-collinear Slater exchange, whose spin part is scaled where a transition metal's spin would otherwise change. In tests that scaling itself lowered a state by up to 0.14 eV (2% of an ionisation energy), and which states had it isn't recorded. The shift can also miss much of a degenerate level's lowering, which matters most in small radicals of heavy metals. Adiabatic values and thresholds are for 0 K, with the same unscaled zero-point energies. Vertical ones have none. An affinity is positive where the anion lies below the neutral.", "neutrals_whose_search_was_refined_in_PBE0-D3(BJ)_in_dft": ["MoCl2", "MoCl"]}, "checks_against_measurements": ["On 24 measured vertical ionisation energies of transition metals' compounds (d⁰ and d¹⁰ halides and oxides, metallocenes and two carbonyls), ωB97M-V is off by a mean of 0.22 eV (2.3%), which passes the limit of 5% that was set beforehand, as do its trends. It had no case like this one, so this counts as unchecked.", "On 23 measured adiabatic ionisation energies of transition metals' compounds (small oxides, carbonyls, Cp compounds and three monofluorides), ωB97M-V is off by a mean of 0.22 eV (2.9%), which passes the limit of 5% that was set beforehand, as do its trends. It had no case like this one, so this counts as unchecked.", "On 36 measured adiabatic electron affinities of transition metals' compounds (mostly oxides and carbonyls, with only two halides), ωB97M-V is off by a mean of 0.20 eV (9.8%), which passes the limit of 12% that was set beforehand, as do its trends. It had no case like this one, so this counts as unchecked.", "On 14 measured vertical detachment energies (two thirds of them of metal halides' closed-shell anions), ωB97M-V is off by a mean of 0.13 eV (2.7%), but that is too few to judge. It gave no value for 1 more. Its mean signed error is -2.0%, and its largest is 0.22 eV. Its differences between related molecules are 17% off, and 5 of the 5 that are clearly not zero have the right sign. The other methods' mean errors are PBE0-D3(BJ) 11.1% on 14, r²SCAN-D4 15.0% on 14, B2GP-PLYP-D3(BJ) 5.4% on 14, CCSD(T) 1.2% on 14.", "On 16 measured thresholds of dissociative ionisation (of halomethanes, three hydrides and three carbonyls), ωB97M-V is off by a mean of 0.25 eV (2.1%), which passes the limit of 3% that was set beforehand, as do its trends. It had no case like this one, so this counts as unchecked.", "Vertical affinities and the other thresholds have no check of their own."], "check_of_the_search": "120 of these molecules, of up to 25 atoms, were drawn at random and calculated again from other starts, with twice the search. Of 63 main-group ones, 59 kept their ionisation energies and adiabatic affinity within 0.05 eV (about 0.5% of an ionisation energy), and in 1 a value changed by over 0.2 eV or only one search found the ion. Of 57 with a transition metal, 54 kept their ionisation energies and adiabatic affinity within 0.05 eV (about 0.5% of an ionisation energy), and in none a value changed by over 0.2 eV or only one search found the ion.", "check_in_a_second_code": "Psi4 1.11 repeated ωB97M-V's single points for 56 small molecules drawn at random, from its own first guess and with no search for the electronic state. Of 99 adiabatic ionisation energies and affinities, 88 agree within 0.02 eV (about 0.2% of an ionisation energy, or 1% of an affinity), and 9 differ by over 0.1 eV. In 8 of those Psi4's total energies are the higher, as they would be if it stopped in a higher state. The median difference is 0.3 meV. ", "doubts": ["Some of these results are doubtful; see the notes after them."], "ionisation": {"vertical_ionisation_energy": {"eV": {"ωB97M-V": 8.88, "PBE0-D3(BJ)": 8.83, "r²SCAN-D4": 8.67, "B2GP-PLYP-D3(BJ)": 8.73, "CCSD(T)": 8.78}, "agreement": "They agree on its sign, and span 0.21 eV (2% of ωB97M-V's).", "of_which_eV": {"spin–orbit": -0.01}}, "adiabatic_ionisation_energy": {"eV": {"ωB97M-V": 8.69, "PBE0-D3(BJ)": 8.64, "r²SCAN-D4": 8.52, "B2GP-PLYP-D3(BJ)": 8.56, "CCSD(T)": 8.62}, "agreement": "They agree on its sign, and span 0.17 eV (2% of ωB97M-V's).", "of_which_eV": {"zero-point": 0.01, "spin–orbit": -0.01}}, "the_ion's_relaxation_from_the_neutral's_structure_in_ωB97M-V_eV": -0.2, "the_orbital_that_is_emptied_in_ωB97M-V": {"percent_on": {"Mo 4d": 62, "Cl 3p": 24, "Mo 5s": 11}, "rms_radius_Å": 1.6, "without_that_electron_it_is_a": "quartet"}}, "attachment": {"vertical_electron_affinity": {"eV": {"ωB97M-V": 1.66, "PBE0-D3(BJ)": 1.72, "r²SCAN-D4": 1.69, "B2GP-PLYP-D3(BJ)": 1.66, "CCSD(T)": 1.73}, "agreement": "They agree on its sign, and span 0.07 eV (4% of ωB97M-V's).", "of_which_eV": {"spin–orbit": 0.0}}, "adiabatic_electron_affinity": {"eV": {"ωB97M-V": 2.35, "PBE0-D3(BJ)": 2.38, "r²SCAN-D4": 2.34, "B2GP-PLYP-D3(BJ)": 2.36, "CCSD(T)": 2.45}, "agreement": "They agree on its sign, and span 0.11 eV (5% of ωB97M-V's).", "of_which_eV": {"zero-point": 0.01, "spin–orbit": 0.0}}, "anion's_vertical_detachment_energy": {"eV": {"ωB97M-V": 2.72, "PBE0-D3(BJ)": 2.78, "r²SCAN-D4": 2.72, "B2GP-PLYP-D3(BJ)": 2.73, "CCSD(T)": 2.76}, "agreement": "They agree on its sign, and span 0.06 eV (2% of ωB97M-V's).", "of_which_eV": {"spin–orbit": -0.05}}, "the_ion's_relaxation_from_the_neutral's_structure_in_ωB97M-V_eV": -0.68, "the_extra_electron's_orbital_in_the_relaxed_anion_in_ωB97M-V": {"percent_on": {"Mo 4d": 77, "Cl 3p": 20}, "rms_radius_Å": 1.6, "without_that_electron_it_is_a": "quintet"}}, "breaking": {"a_threshold_is": "The least energy that an electron has to bring, for two parts at rest in their lowest forms. An ion can appear later than that, since no barrier or rate of breaking is calculated, and attachment happens only at the molecule's resonances, which aren't calculated either. A negative threshold means that the step gives out energy. To break a bond into neutrals or an ion pair, an electron usually has to excite the molecule first, which can take several eV more than the energy given. Only the breaks that are listed were calculated, and another, such as one within a ligand or the loss of H2 or HX, may need less.", "breaks": [{"parts": [{"species": "MoCl", "name": "molybdenum monochloride", "spins": {"MoCl": "sextet", "MoCl⁺": "quintet", "MoCl⁻": "septet"}, "in_ωB97M-V_eV": {"adiabatic ionisation energy": 7.99, "adiabatic electron affinity": 1.12}}, {"species": "Cl", "name": "chlorine atom", "spins": {"Cl": "doublet", "Cl⁺": "triplet", "Cl⁻": "singlet"}, "in_ωB97M-V_eV": {"adiabatic ionisation energy": 12.99, "adiabatic electron affinity": 3.59}}], "thresholds": [{"bond dissociation energy at 0 K": "MoCl2 → MoCl + Cl", "eV": {"ωB97M-V": 3.94, "PBE0-D3(BJ)": 3.9, "r²SCAN-D4": 3.96, "B2GP-PLYP-D3(BJ)": 3.95, "CCSD(T)": 3.92}, "agreement": "They agree on its sign, and span 0.06 eV (2% of ωB97M-V's).", "of_which_eV": {"zero-point": -0.03, "spin–orbit": -0.04}}, {"dissociative ionisation": "e⁻ + MoCl2 → MoCl⁺ + Cl + 2 e⁻", "eV": {"ωB97M-V": 11.93, "PBE0-D3(BJ)": 12.03, "r²SCAN-D4": 12.27, "B2GP-PLYP-D3(BJ)": 11.99, "CCSD(T)": 12.06}, "agreement": "They agree on its sign, and span 0.34 eV (3% of ωB97M-V's).", "of_which_eV": {"zero-point": -0.03, "spin–orbit": -0.09}, "dissociation_energy_of_MoCl2⁺_into_these_in_ωB97M-V_eV": 3.24}, {"dissociative ionisation": "e⁻ + MoCl2 → MoCl + Cl⁺ + 2 e⁻", "eV": {"ωB97M-V": 16.93, "PBE0-D3(BJ)": 16.87, "r²SCAN-D4": 16.99, "B2GP-PLYP-D3(BJ)": 16.84, "CCSD(T)": 16.82}, "agreement": "They agree on its sign, and span 0.17 eV (1% of ωB97M-V's).", "of_which_eV": {"zero-point": -0.03, "spin–orbit": -0.01}, "dissociation_energy_of_MoCl2⁺_into_these_in_ωB97M-V_eV": 8.23}, {"dissociative attachment": "e⁻ + MoCl2 → MoCl⁻ + Cl", "eV": {"ωB97M-V": 2.82, "PBE0-D3(BJ)": 2.76, "r²SCAN-D4": 2.79, "B2GP-PLYP-D3(BJ)": 2.88, "CCSD(T)": 2.69}, "agreement": "They agree on its sign, and span 0.19 eV (7% of ωB97M-V's).", "of_which_eV": {"zero-point": -0.04, "spin–orbit": -0.04}, "dissociation_energy_of_MoCl2⁻_into_these_in_ωB97M-V_eV": 5.17}, {"dissociative attachment": "e⁻ + MoCl2 → MoCl + Cl⁻", "eV": {"ωB97M-V": 0.35, "PBE0-D3(BJ)": 0.38, "r²SCAN-D4": 0.39, "B2GP-PLYP-D3(BJ)": 0.44, "CCSD(T)": 0.39}, "agreement": "They agree on its sign, and span 0.09 eV (26% of ωB97M-V's).", "of_which_eV": {"zero-point": -0.03, "spin–orbit": 0.0}, "dissociation_energy_of_MoCl2⁻_into_these_in_ωB97M-V_eV": 2.71}, {"ion pair": "e⁻ + MoCl2 → MoCl⁺ + Cl⁻ + e⁻", "eV": {"ωB97M-V": 8.35, "PBE0-D3(BJ)": 8.52, "r²SCAN-D4": 8.7, "B2GP-PLYP-D3(BJ)": 8.48, "CCSD(T)": 8.53}, "agreement": "They agree on its sign, and span 0.35 eV (4% of ωB97M-V's).", "of_which_eV": {"zero-point": -0.03, "spin–orbit": -0.05}}]}], "notes": ["In ωB97M-V the lowest dissociative ionisation here is e⁻ + MoCl2 → MoCl⁺ + Cl + 2 e⁻, at 11.93 eV. It's the lowest in the other methods too.", "In ωB97M-V the lowest dissociative attachment here is e⁻ + MoCl2 → MoCl + Cl⁻, at 0.35 eV. It's the lowest in the other methods too."]}, "structures": [{"species": "MoCl2", "spin": "quintet", "⟨S²⟩_in_ωB97M-V": 6.01, "in_ωB97X-D3(BJ)": {"parts": [{"part": "Mo", "count": 1, "Hirshfeld_charge_e": 0.5, "Hirshfeld_spin": 3.74}, {"part": "Cl", "count": 2, "distances_Å": {"Mo–Cl": 2.265}, "Hirshfeld_charge_e": -0.25, "Hirshfeld_spin": 0.13}], "angles_degrees": {"Cl–Mo–Cl": [131]}, "zero_point_energy_eV": 0.055, "harmonic_wavenumbers_cm⁻¹": "74 383 429", "atoms_Å": "Mo 0.000 0.000 0.000; Cl 1.593 1.501 -0.582; Cl -2.191 -0.144 -0.554"}}, {"species": "MoCl2⁺", "spin": "quartet", "⟨S²⟩_in_ωB97M-V": 3.77, "spins_relaxed": ["doublet", "quartet", "sextet"], "starts_relaxed": {"by the learned potential": 54, "by DFT": 16}, "in_ωB97X-D3(BJ)": {"parts": [{"part": "Mo", "count": 1, "Hirshfeld_charge_e": 0.93, "Hirshfeld_spin": 2.87}, {"part": "Cl", "count": 2, "distances_Å": {"Mo–Cl": 2.158}, "Hirshfeld_charge_e": 0.04, "Hirshfeld_spin": 0.07}], "angles_degrees": {"Cl–Mo–Cl": [129]}, "zero_point_energy_eV": 0.066, "harmonic_wavenumbers_cm⁻¹": "88 467 515", "atoms_Å": "Mo 0.000 0.000 0.000; Cl 1.491 1.429 -0.626; Cl -2.056 -0.179 -0.631"}}, {"species": "MoCl2⁻", "spin": "sextet", "⟨S²⟩_in_ωB97M-V": 8.76, "spins_relaxed": ["doublet", "quartet", "sextet"], "starts_relaxed": {"by the learned potential": 54, "by DFT": 16}, "in_ωB97X-D3(BJ)": {"parts": [{"part": "Mo", "count": 1, "Hirshfeld_charge_e": 0.01, "Hirshfeld_spin": 4.7}, {"part": "Cl", "count": 2, "distances_Å": {"Mo–Cl": 2.433}, "Hirshfeld_charge_e": -0.51, "Hirshfeld_spin": 0.15}], "angles_degrees": {"Cl–Mo–Cl": [179]}, "zero_point_energy_eV": 0.045, "harmonic_wavenumbers_cm⁻¹": "63 65 273 318", "atoms_Å": "Mo 0.000 0.000 0.000; Cl 2.271 0.869 0.091; Cl -2.261 -0.892 -0.109"}}], "notes_on_the_results": {"doubts": ["The quintet of MoCl⁻ lies too close to its septet to be sure of its spin."]}, "run_times": ["ωB97X-D3(BJ) relaxations of a neutral species, with its vibrations, and its single points in four functionals and with spin–orbit coupling, and its ions at that structure, its Hartree–Fock orbitals and its dipole in small fields, in PySCF, 3 runs (1 to 3 atoms): 20 to 558 s each on 4 vCPUs (AMD EPYC).", "CCSD(T) in a quadruple-zeta basis, in PySCF, 9 runs (2 to 3 atoms): 37 to 439 s each on 8 vCPUs (AMD EPYC, Intel Xeon).", "search over the ions' shapes, conformers and spins, with the learned potential OrbMol-v2 (3 atoms): 19 s on 4 vCPUs (AMD EPYC).", "ωB97X-D3(BJ) relaxations of a cation, with its vibrations, and its single points in four functionals and with spin–orbit coupling, in PySCF, 3 runs (1 to 3 atoms): 14 to 493 s each on 4 vCPUs (AMD EPYC, Intel Xeon).", "ωB97X-D3(BJ) relaxations of an anion, with its vibrations, and its single points in four functionals and with spin–orbit coupling, in PySCF, 3 runs (1 to 3 atoms): 13 to 485 s each on 4 vCPUs (AMD EPYC, Intel Xeon).", "CCSD(T) in a quadruple-zeta basis, in PySCF, 3 runs (1 atoms): 6 to 10 s each on 4 vCPUs (AMD EPYC)."]}